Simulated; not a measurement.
{"formula": "NiCr2O4", "space_group": "I4_1/amd", "property": "band gap and magnetic moments under pressure", "method": {"name": "r²SCAN+U (U = 2.4 eV on Ni and 1 eV on Cr), from cells of slightly less and more volume with the shape and atoms relaxed, at 0 K", "program": "dft", "known_error": "In our tests of r²SCAN on nine mostly stiff crystals without moments, the gap's dE/d ln V was on average 1.0 eV from the measured one and its dE/dP 7 meV per GPa, though a soft crystal's error per GPa can be many times that, and those tests say nothing of a magnet's slopes."}, "notes": ["The remaining notes are on the crystal's structure and ground state.", "In our tests on oxides, the gap in r²SCAN with a U missed measured ones by 0.5 eV on average, and was about as often too wide as too narrow.", "r²SCAN+U can choose the wrong magnetic order, or give one to a crystal that really has none."], "caution": "The crystal's structure or ground state is in some doubt; see the notes after the results.", "values": {"gap_slope_with_pressure_meV_per_GPa": -7.3, "gap_slope_with_log_volume_eV": 1.35, "least_direct_gap_slope_with_log_volume_eV": 1.62, "log_moment_slope_with_log_volume": 0.22, "hydrostatic_bulk_modulus_GPa": 185}, "measured": ["The measured bulk modulus is 183 GPa, with its pressure derivative fixed at 4, at 300 K, by x-ray diffraction under pressure, on a powder (Efthimiopoulos et al., Physical Review B, 2018).", "A bulk modulus that is fitted to volumes under pressure depends on how fast the fit lets it rise with pressure, and can be off by several per cent. At room temperature it also tends to lie below its value at 0 K.", "Measured: bulk modulus 183 GPa (powder, 300 K, synchrotron XRD in helium-loaded diamond-anvil cell)."], "structure": {"origin_choice": 2, "cell": {"a": 5.96, "c": 8.137}, "sites": [["Ni", "4a", 0, 0.75, 0.125], ["Cr", "8d", 0, 0, 0.5], ["O", "16h", 0, 0.0276, 0.2561]], "relaxed_in": "r²SCAN+U (U = 2.4 eV on Ni and 1 eV on Cr)", "starting_structure": "a measured one from the Crystallography Open Database"}, "ground_state": {"method": "r²SCAN+U", "program": "dft", "energy_above_hull_meV_per_atom": 23, "band_gap_eV": 1.91, "magnetic_order": "ferrimagnetic", "kind_of_order_is_decided_in_this_method": false}, "notes_on_the_results": {"notes": ["With 2% less and more volume (steps of 0.02 in ln V), and the shape and atoms relaxed, in the same magnetic order, the pressure changes by +3.84 and −3.55 GPa, which is a bulk modulus of 185 GPa. Each 1% of volume changes a by 0.17% and c by 0.66%.", "The r²SCAN+U gap changes by −24 meV when squeezed and by +30 meV when stretched, so dE/d ln V is 1.35 eV and dE/dP is −7.3 meV per GPa.", "The least direct gap changes by −35 meV when squeezed and by +29 meV when stretched, so its dE/d ln V is 1.62 eV and its dE/dP is −8.7 meV per GPa.", "The integral of the spin density's size, which is 1.13 μB per atom, changes by −0.44% when squeezed and by +0.45% when stretched, so d ln m/d ln V is 0.22. The net moment doesn't change.", "The remaining notes are on the crystal's structure and ground state.", "The magnetic order is undecided, since the states that were compared may fill their orbitals differently.", "In rougher runs, whose k-points may differ, another magnetic order has nearly the lowest one's energy, and a gap in r²SCAN+U that is about 0.4 eV wider.", "In its magnetic order, a distortion strains the crystal by up to 1.9% and shifts atoms by up to 0.07 Å, which is averaged out in the structure that is given."]}, "run_times": {"this_property": ["r²SCAN+U relaxation in a fixed cell, 9 runs (14 atoms, 288 k-points, spin-polarised): from 23 s (2 steps) to 52 s (5 steps) on 16 vCPUs (AMD EPYC), summing to 5.9 min.", "r²SCAN+U single point with band energies, 3 runs (14 atoms, 288 k-points, bands at 74 k-points, spin-polarised): 17 to 23 s each on 16 vCPUs (AMD EPYC), summing to 62 s.", "Together these used 1.9 vCPU-hours."]}}